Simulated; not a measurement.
{"formula": "La2LuRhO6", "space_group": "P2_1/c", "property": "refractive index and optical absorption", "method": {"name": "r²SCAN by independent particles, moved to HSE06's gap, without excitons, local fields, phonons or spin–orbit coupling", "program": "dft", "known_error": "In our tests on 54 crystals with direct gaps over 1.2 eV, it missed the refractive index measured below the gap by 3% on average, while Abbe numbers were about a quarter too high, and absorption near the edge was often only half the measured."}, "notes": ["r²SCAN misplaces the f levels of La, so the transitions from or to them are unreliable.", "r²SCAN puts lutetium's filled 4f level too high, so it may form the valence top here or mix into it, where a real crystal's doesn't.", "If this gap lies between the filled and the empty d levels of Rh, excitations within that shell can absorb light far below it.", "The onsets share the error of HSE06's gap. In our tests on 13 compounds of Ru, Rh or Os without moments, to which it gave under 2.3 eV, HSE06's gap was always wider than the measured one, by 0.35 eV on average.", "The remaining notes are on the crystal's structure and ground state.", "In our tests on compounds of Rh, Ir, Pd, Pt or Au with oxygen or a halogen, the gap in r²SCAN was typically 30 to 50% narrower than HSE06's, which may itself be too wide."], "structure": {"cell": {"a": 5.683, "b": 5.847, "c": 9.839, "beta": 124.5}, "sites": [["La", "4e", 0.2653, 0.0516, 0.751], ["Lu", "2a", 0, 0, 0], ["Rh", "2d", 0.5, 0, 0.5], ["O", "4e", 0.1564, 0.0334, 0.2579], ["O", "4e", 0.2615, 0.6983, 0.0531], ["O", "4e", 0.3597, 0.2088, 0.0529]], "relaxed_in": "r²SCAN", "starting_structure": "a guess, made by putting other elements into another crystal's structure, and relaxing or resizing it with learned potentials"}, "values": {"refractive_index_at_long_wavelengths": 2.18, "electronic_permittivity": 4.76, "refractive_index_at_589_nm": 2.24, "refractive_index_at_589_nm_by_polarisation": {"nearly perpendicular to the ab plane": 2.22, "at 3° from a": 2.24, "along b": 2.25}, "birefringence_at_long_wavelengths": 0.026, "birefringence_at_589_nm": 0.029, "abbe_number": 29, "onset_of_direct_absorption_at_1_per_μm_eV": 3.93, "onset_above_band_gap_eV": 0.24, "onset_of_direct_absorption_at_10_per_μm_eV": 4.29, "direct_absorption_at_589_nm_per_μm": 0, "efficiency_of_an_ideal_solar_cell_0.5_μm_thick_by_direct_absorption_percent": 0.1}, "ground_state": {"method": "r²SCAN", "program": "dft", "energy_above_hull_meV_per_atom": 12, "magnetic_order": "none"}, "notes_on_the_results": {"notes": ["Every transition is moved up by 1.52 eV, which makes the least direct gap 3.82 eV, as in HSE06. The band gap in HSE06 is 3.70 eV, and without phonons nothing is absorbed between the two.", "The transition across r²SCAN's least direct gap, at Γ, is forbidden or nearly so: its Kane energy 2|p|²/m is under 0.01 eV. The first transition at that point whose mean Kane energy is 1 eV or more lies 1.43 eV higher.", "Some polarisation reaches 1 per μm at 3.89 eV, and at 4.02 eV all of them do, a spread of 0.13 eV. The first polarisation lies nearly perpendicular to the ab plane and the last along a, 81° apart.", "Up to 11 eV, the mean ε₂, smoothed by 0.1 eV, has peaks of 1.3 at 4.4 eV, 6.0 at 5.9 eV and 6.3 at 8.2 eV."]}, "run_times": {"this_property": ["HSE06 single point with band energies (20 atoms, 36 k-points, bands at 9 k-points): 57 s on 16 vCPUs (Intel Xeon).", "r²SCAN single point with independent-particle optics (20 atoms, 72 k-points, 36-point k-mesh for the optics, 227 bands, k·p interpolation between the k-points): 3.6 min on 4 vCPUs (Intel Xeon).", "r²SCAN single point with independent-particle optics (20 atoms, 72 k-points, 1 k-point for the optics, 97 empty bands): 63 s on 4 vCPUs (Intel Xeon).", "Together these used 34 vCPU-minutes."]}}